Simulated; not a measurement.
{"formula": "CuMoTeO6", "space_group": "P2_12_12", "property": "refractive index and optical absorption", "method": {"name": "r²SCAN+rVV10 by independent particles, moved to HSE06's gap, without excitons, local fields, phonons or spin–orbit coupling", "program": "dft", "known_error": "We have no test on magnets, and in our tests on 54 other crystals with direct gaps over 1.2 eV, it missed the refractive index measured below the gap by 3% on average."}, "notes": ["The onsets share the error of HSE06's gap. In our tests on nine magnetic oxides of copper, HSE06's gap was always wider than the measured one, by 1.4 eV on average.", "The remaining notes are on the crystal's structure and ground state.", "r²SCAN binds monovalent Cu in oxides too weakly against divalent Cu and the metal, by about 0.1 eV for each Cu atom in our test against measurement. So it makes Cu₂O unstable against CuO and Cu, though the real one is stable.", "Without a U, the gap in r²SCAN+rVV10 of a compound with moments on an open d shell can be several times too narrow.", "r²SCAN+rVV10 can choose the wrong magnetic order, or give one to a crystal that really has none."], "caution": "Some of these results are doubtful; see the notes after them.", "values": {"refractive_index_at_long_wavelengths": 2.12, "electronic_permittivity": 4.49, "refractive_index_at_589_nm": 2.17, "refractive_index_at_589_nm_by_polarisation": {"along a": 2.19, "along b": 2.25, "along c": 2.08}, "birefringence_at_long_wavelengths": 0.155, "birefringence_at_589_nm": 0.172, "abbe_number": 27, "onset_of_direct_absorption_at_1_per_μm_eV": 3.62, "onset_above_band_gap_eV": 0.11, "onset_of_direct_absorption_at_10_per_μm_eV": 3.85, "direct_absorption_at_589_nm_per_μm": 0, "efficiency_of_an_ideal_solar_cell_0.5_μm_thick_by_direct_absorption_percent": 0.8}, "structure": {"cell": {"a": 4.898, "b": 5.393, "c": 8.705}, "sites": [["Cu", "2a", 0, 0, 0.0295], ["Mo", "2b", 0, 0.5, 0.6969], ["Te", "2b", 0, 0.5, 0.2479], ["O", "4c", 0.1412, 0.2858, 0.5762], ["O", "4c", 0.2147, 0.1632, 0.2017], ["O", "4c", 0.2502, 0.1563, 0.8874]], "relaxed_in": "r²SCAN+rVV10", "starting_structure": "a calculated one from the Open Quantum Materials Database"}, "ground_state": {"method": "r²SCAN+rVV10", "program": "dft", "energy_above_hull_meV_per_atom": 25, "magnetic_order": "ferromagnetic", "kind_of_order_is_decided_in_this_method": false}, "notes_on_the_results": {"notes": ["Every transition is moved up by 2.53 eV, which makes the least direct gap 3.62 eV, as in HSE06. The band gap in HSE06 is 3.51 eV, and without phonons nothing is absorbed between the two.", "The transition across r²SCAN+rVV10's least direct gap, at Γ, is weak: its Kane energy 2|p|²/m is 0.04 eV, as a mean over polarisations (0.12 along a, 0.00 along b and 0.00 along c). No transition at that point up to 3.0 eV higher has a mean Kane energy of 1 eV.", "The polarisations' onsets lie close together: their spread, from where one reaches 1 per μm to where all do, is 0.03 eV.", "Up to 11 eV, the mean ε₂, smoothed, has 5 peaks, of which the lowest in energy and the most prominent are 1.2 at 3.9 eV, 4.9 at 6.5 eV, 5.5 at 8.6 eV and 6.0 at 10.4 eV.", "The shift exceeds the gap that it corrects, so the strength of the absorption near the edge is uncertain. Where that absorption is strong, the index is uncertain too, even at long wavelengths. In a magnet one shift for all transitions is crude, and those within an ion's own shell, which colour many such crystals, are missing. Local fields would lower the index and the absorption most for light polarised perpendicular to its layers. In our tests on four layered semiconductors, that index less the one within the layers was 0.2 to 0.6 too high, so a large birefringence may be half the real one, and a small one many times too small or of the wrong sign. If p, d or f levels of Te form a band edge, spin–orbit coupling mixes them, which can brighten a weak or forbidden transition, though not one that parity forbids.", "The remaining notes are on the crystal's structure and ground state.", "The magnetic order is undecided, since the lowest states are too close to rank with confidence."]}, "run_times": {"this_property": ["HSE06 single point with band energies (18 atoms, 32 k-points, bands at 2 k-points, spin-polarised): 87 s on 16 vCPUs (AMD EPYC).", "r²SCAN+rVV10 single point with independent-particle optics, 2 runs (18 atoms, 200 k-points, spin-polarised): 66 s (1 k-point for the optics, 34 empty bands) and 8.1 min (62 empty bands) on 16 vCPUs (AMD EPYC).", "Together these used 2.8 vCPU-hours."]}}